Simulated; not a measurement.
{"formula": "Fe2TiO4", "space_group": "Imma", "property": "the elastic constants, and the bulk, shear and Young's moduli", "method": {"name": "small strains, starting from the crystal as relaxed in vdW-DF3-opt2", "program": "VASP 6.6.1", "run_in": "vdW-DF3-opt2", "as_run": ["VASP strained the relaxed crystal, in vdW-DF3-opt2."], "by_quantity": ["elastic constant C₁₁, elastic constant C₁₂, elastic constant C₁₃, elastic constant C₃₃, elastic constant C₄₄, elastic constant C₆₆: vdW-DF3-opt2; in the model cell's axes, which needn't be the real crystal's"], "in_general": "The cell is strained slightly along each independent direction, its atoms are relaxed, and the elastic constants are read from the stresses, in the ground state's own method and magnetic order. The moduli are Hill's means for a dense polycrystal at 0 K. They say how a perfect crystal gives at first, and nothing of when it yields or breaks. Our DFT code, VASP or ABINIT gives the forces and stresses, and our own scripts fit the constants to them. Outside our DFT code they also relax the atoms, and they correct VASP's stress for its cutoff.", "caveats": ["The ground state's runs didn't search the filling of the open d or f shell, so a state of lower energy, perhaps with a gap, may have been missed.", "The real crystal is a cubic inverse spinel, with Ti and Fe mixed on the octahedral sites. This is an ordered model of it, in Imma, whose a and b axes lie at 45° to the cube's."]}, "notes": ["VASP strained the relaxed crystal, in vdW-DF3-opt2."], "values": {"bulk_modulus_in_GPa": 171, "shear_modulus_in_GPa": 45, "Young's_modulus_in_GPa": 124}, "structure": {"cell": {"a": 5.808, "b": 5.987, "c": 8.482}, "sites": [["Fe", "4c", 0.25, 0.25, 0.25], ["Fe", "4e", 0, 0.25, 0.636], ["Ti", "4a", 0, 0, 0], ["O", "8h", 0, 0.0087, 0.2352], ["O", "8i", 0.2333, 0.25, 0.0034]], "relaxed_in": "vdW-DF3-opt2", "starting_structure": "a guess, made by putting its elements into the structure of NiFe2O4 from the Materials Project"}, "notes_on_the_results": {"notes": ["Elastic constants in GPa (atoms relaxed under strains of about 2%, x along a and y in the plane of a and b): C₁₁ = 214, C₁₂ = 126, C₁₃ = 140, C₂₂ = 293, C₂₃ = 143, C₃₃ = 224, C₄₄ = 45.3, C₅₅ = 52.7, C₆₆ = 28.9.", "A polycrystal, by Hill's mean: bulk modulus 171 GPa, shear modulus 44.8 GPa, Young's modulus 124 GPa, Poisson's ratio 0.38."]}, "run_times": {"this_calculation": ["The learned potential PET-OMat, finite-difference Hessian to precondition DFT's relaxation, 7 runs (14 atoms): 11 to 14 s each on 4 vCPUs (AMD EPYC), summing to 90 s.", "VASP, vdW-DF3-opt2 relaxation in a fixed cell for the elastic constants, 7 runs (14 atoms, 10×10×10 k-mesh, spin-polarised): from 31 min (2 steps) to 3.2 h (5 steps) on 16 vCPUs, summing to 14 h.", "Together these used 221 vCPU-hours."]}}